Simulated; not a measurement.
{"formula": "Mn2Pd5Zn", "space_group": "Pbam", "property": "electric field gradients and quadrupole couplings", "method": {"name": "r²SCAN", "program": "our DFT code", "known_error": "In our tests on 74 crystals, none a known magnet or with a U, 83 quadrupole couplings lay typically 10% from the measured ones, but small ones can be far off, and in four salts with nearly degenerate d orbitals Fe's Mössbauer splittings were mostly 1.6 to 3 times too large."}, "notes": ["The gradients are for atoms at rest. Vzz is the tensor's principal value of largest size. A coupling is the size of eQVzz/h, for the isotope's tabulated quadrupole moment Q (Stone, IAEA, INDC(NDS)-0833, 2021). A site's number counts its element's sites in the structure's order.", "The gradients are those of the magnetic state, whose order, uneven filling of the orbitals or slight distortion can give a site a gradient or an asymmetry that the structure's symmetry forbids. Where it makes a site's atoms differ, the largest is given. An NQR line leaves out the hyperfine field of that order, which would split it.", "The remaining notes are on the crystal's structure and ground state.", "r²SCAN can give a metal moments that are too large, or that the real one lacks, and can choose the wrong order."], "caution": "Some of these results are doubtful; see the notes after them.", "values": {"sites": {"Mn": {"Vzz_1e21_V_per_m2": -0.76, "asymmetry": 0.56, "Vzz_axis": "at 49° to its shortest bond (to Pd)", "isotope": "55Mn", "quadrupole_coupling_size_MHz": 6.04, "highest_NQR_line_MHz": 1.72}, "Pd1": {"Vzz_1e21_V_per_m2": -4.11, "asymmetry": 0.94, "isotope": "105Pd", "quadrupole_coupling_size_MHz": 65.6, "highest_NQR_line_MHz": 17.5}, "Pd2": {"Vzz_1e21_V_per_m2": -3.62, "asymmetry": 0.6, "isotope": "105Pd", "quadrupole_coupling_size_MHz": 57.7, "highest_NQR_line_MHz": 16.3}, "Pd3": {"Vzz_1e21_V_per_m2": -4.17, "asymmetry": 0.05, "isotope": "105Pd", "quadrupole_coupling_size_MHz": 66.5, "highest_NQR_line_MHz": 20.0}, "Zn": {"Vzz_1e21_V_per_m2": 2.17, "asymmetry": 0.28, "isotope": "67Zn", "quadrupole_coupling_size_MHz": 6.4, "highest_NQR_line_MHz": 1.89}}}, "structure": {"cell": {"a": 5.419, "b": 10.694, "c": 4.035}, "sites": [["Mn", "4g", 0.1942, 0.1355, 0], ["Pd", "2b", 0, 0, 0.5], ["Pd", "4g", 0.1981, 0.3883, 0], ["Pd", "4h", 0.0633, 0.743, 0.5], ["Zn", "2d", 0, 0.5, 0.5]], "relaxed_in": "r²SCAN", "starting_structure": "a calculated one from the Alexandria database"}, "ground_state": {"method": "r²SCAN", "program": "our DFT code", "energy_above_hull_meV_per_atom": 0, "magnetic_order": "ferromagnetic"}, "notes_on_the_results": {"notes": ["By Löwdin's projections, Mn's d orbitals hold 5.44 electrons, and dxy + dx²−y² − (dxz + dyz)/2 − dz² is −0.01, with z along the axis of Vzz. These counts move charge from anions to cations, so they compare only between sites with like neighbours, and to about 0.03 electron. A positive imbalance makes Vzz more positive, but uneven p orbitals, which aren't counted, often outweigh it.", "The gradient at Pd1, Pd2 and Pd3 is what is left of large parts that cancel. In our repeats of gradients over 0.3 × 10²¹ V/m² that passed our other checks, our DFT code's and VASP's sizes differed by over a quarter at 3 of 36 sites of Pd and 12 of 55 of Pt.", "At Pd1, Pd2, Pd3 and Zn, a coarser mesh of k-points may change the gradient by up to a quarter, or by 0.04 × 10²¹ V/m² where it is small.", "Where the asymmetry is near 1, Vzz's sign and axis say little."]}, "run_times": {"this_property": ["Our DFT code, r²SCAN single point with electric field gradients, 2 runs (16 atoms, spin-polarised): 1.9 min (378 k-points) and 3.6 min (800 k-points) on 16 vCPUs (Intel Xeon).", "Our DFT code, r²SCAN single point (16 atoms, 378 k-points, spin-polarised): 89 s on 16 vCPUs (Intel Xeon).", "Together these used 1.9 vCPU-hours."]}}